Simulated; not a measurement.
{"molecule": "Mo(OH)4", "what": "How tetrahydroxomolybdenum ionises, takes up an electron and breaks into ions, in the gas", "formula": "H4MoO4", "ligands": {"OH": "hydroxo"}, "about": "Each species is calculated as one molecule in vacuum, in its lowest form found. Molecules are chosen to fill series, and some have never been made.", "series": ["The ions of M(OH)4, in the gas", "The ions of MoX4, in the gas", "The ions of MoF₄₋ₙ(OH)ₙ, in the gas", "The ions of MoCl₄₋ₙ(OH)ₙ, in the gas", "The ions of Mo(OH)ₙ, in the gas", "Ions by the loss of OH from M(OH)4, in the gas", "Ions by the loss of X from MoX4, in the gas", "Ions by the loss of OH from Mo(OH)ₙ, in the gas"], "method": {"program": "PySCF 2.15.1, with density fitting. Our own code converges most of its orbitals, by direct minimisation, moves the atoms, and does some of its sums in a faster order.", "structures": "Relaxed in ωB97X-D3(BJ) and def2-TZVP (def2-SVP on C and H past 12 atoms), with core potentials beyond Kr, and with diffuse s and p functions for an anion. Differences of its forces gave the harmonic vibrations. Hirshfeld's charges and spins rest on spherical, spin-restricted Hartree–Fock atoms in their ground configurations, with fractional fillings.", "search": "A neutral's shapes, conformers and spins were searched with the learned potential OrbMol-v2, and then with DFT. Each ion was relaxed in its likely spins, first in def2-SVP, from the neutral's structure, from forms that the potential proposed and, with up to 8 atoms, from stretched and bent ones. It's the lowest form that any start reached, even if its bonds changed. Other isomers weren't searched for, and may lie lower.", "energies": "Differences of single points on those structures, with all electrons and scalar relativity (X2C), in x2c-TZVPPall with diffuse s, p and d functions (on H, x2c-TZVPall with a diffuse s). Each electronic state is the lowest found in ωB97X-D3(BJ), and the other methods start from it. Open shells are unrestricted, and so is a singlet where that was found to lower it. The main method is ωB97M-V, whose VV10 term is added after convergence, and B2GP-PLYP is a double hybrid. Each species has the spin that is lowest in ωB97M-V, unless all three other functionals put another lower. PBE0, and r²SCAN more so, tend to spread a hole or an extra electron too widely, which makes such ions too stable. An anion counts only if it holds its electron, in ωB97M-V and at its own structure, since the energy of one that doesn't depends on the basis.", "CCSD(T)": "On BHandHLYP's determinant of the same state, in x2c-QZVPPall with diffuse s to f functions (on H, x2c-TZVPPall with diffuse s and p). The empty orbitals are cut to the natural ones with fillings over about 10⁻⁴, and MP2 adds the rest. The valence is correlated, with the outer core of groups 1 to 12 and the filled d shell of groups 13 and 14. It isn't extrapolated to a complete basis.", "shared_terms": "Every method's value includes the same spin–orbit shift, from two-component X2C with Boettger's screening, in a split-valence basis, with 30% exact and 70% non-collinear Slater exchange, whose spin part is scaled where a transition metal's spin would otherwise change. In tests that scaling itself lowered a state by up to 0.14 eV (2% of an ionisation energy), and which states had it isn't recorded. The shift can also miss much of a degenerate level's lowering, which matters most in small radicals of heavy metals. Adiabatic values and thresholds are for 0 K, with the same unscaled zero-point energies. Vertical ones have none. An affinity is positive where the anion lies below the neutral.", "neutrals_whose_search_was_refined_in_PBE0-D3(BJ)_in_dft": ["Mo(OH)4", "Mo(OH)3", "OH"]}, "checks_against_measurements": ["On 24 measured vertical ionisation energies of transition metals' compounds (d⁰ and d¹⁰ halides and oxides, metallocenes and two carbonyls), ωB97M-V is off by a mean of 0.22 eV (2.3%), which passes the limit of 5% that was set beforehand, as do its trends. It had no case like this one, so this counts as unchecked.", "On 23 measured adiabatic ionisation energies of transition metals' compounds (small oxides, carbonyls, Cp compounds and three monofluorides), ωB97M-V is off by a mean of 0.22 eV (2.9%), which passes the limit of 5% that was set beforehand, as do its trends. It had no case like this one, so this counts as unchecked.", "On 36 measured adiabatic electron affinities of transition metals' compounds (mostly oxides and carbonyls, with only two halides), ωB97M-V is off by a mean of 0.20 eV (9.8%), which passes the limit of 12% that was set beforehand, as do its trends. It had no case like this one, so this counts as unchecked.", "On 14 measured vertical detachment energies (two thirds of them of metal halides' closed-shell anions), ωB97M-V is off by a mean of 0.13 eV (2.7%), but that is too few to judge. It gave no value for 1 more. Its mean signed error is -2.0%, and its largest is 0.22 eV. Its differences between related molecules are 17% off, and 5 of the 5 that are clearly not zero have the right sign. The other methods' mean errors are PBE0-D3(BJ) 11.1% on 14, r²SCAN-D4 15.0% on 14, B2GP-PLYP-D3(BJ) 5.4% on 14, CCSD(T) 1.2% on 14.", "On 16 measured thresholds of dissociative ionisation (of halomethanes, three hydrides and three carbonyls), ωB97M-V is off by a mean of 0.25 eV (2.1%), which passes the limit of 3% that was set beforehand, as do its trends. It had no case like this one, so this counts as unchecked.", "Vertical affinities and the other thresholds have no check of their own."], "check_of_the_search": "120 of these molecules, of up to 25 atoms, were drawn at random and calculated again from other starts, with twice the search. Of 63 main-group ones, 59 kept their ionisation energies and adiabatic affinity within 0.05 eV (about 0.5% of an ionisation energy), and in 1 a value changed by over 0.2 eV or only one search found the ion. Of 57 with a transition metal, 54 kept their ionisation energies and adiabatic affinity within 0.05 eV (about 0.5% of an ionisation energy), and in none a value changed by over 0.2 eV or only one search found the ion.", "check_in_a_second_code": "Psi4 1.11 repeated ωB97M-V's single points for 56 small molecules drawn at random, from its own first guess and with no search for the electronic state. Of 99 adiabatic ionisation energies and affinities, 88 agree within 0.02 eV (about 0.2% of an ionisation energy, or 1% of an affinity), and 9 differ by over 0.1 eV. In 8 of those Psi4's total energies are the higher, as they would be if it stopped in a higher state. The median difference is 0.3 meV. ", "doubts": ["Some of these results are doubtful; see the notes after them."], "ionisation": {"vertical_ionisation_energy": {"eV": {"ωB97M-V": 8.06, "PBE0-D3(BJ)": 7.94, "r²SCAN-D4": 7.62, "B2GP-PLYP-D3(BJ)": 7.76, "CCSD(T)": 7.89}, "agreement": "They agree on its sign, and span 0.44 eV (5% of ωB97M-V's).", "of_which_eV": {"spin–orbit": 0.0}}, "adiabatic_ionisation_energy": {"eV": {"ωB97M-V": 7.13, "PBE0-D3(BJ)": 7.01, "r²SCAN-D4": 6.84, "B2GP-PLYP-D3(BJ)": 6.95, "CCSD(T)": 7.08}, "agreement": "They agree on its sign, and span 0.29 eV (4% of ωB97M-V's).", "of_which_eV": {"zero-point": 0.02, "spin–orbit": 0.0}}, "the_ion's_relaxation_from_the_neutral's_structure_in_ωB97M-V_eV": -0.96, "the_orbital_that_is_emptied_in_ωB97M-V": {"percent_on": {"Mo 4d": 67, "O 2p": 24, "beyond the free atoms' filled and partly filled shells": 5}, "rms_radius_Å": 1.4, "without_that_electron_it_is_a": "doublet"}}, "attachment": {"adiabatic_electron_affinity": {"eV": {"ωB97M-V": 0.86, "PBE0-D3(BJ)": 0.71, "r²SCAN-D4": 0.68, "B2GP-PLYP-D3(BJ)": 0.77, "CCSD(T)": 0.91}, "agreement": "They agree on its sign, and span 0.23 eV (27% of ωB97M-V's).", "of_which_eV": {"zero-point": 0.03, "spin–orbit": 0.0}}, "anion's_vertical_detachment_energy": {"eV": {"ωB97M-V": 2.27, "PBE0-D3(BJ)": 2.12, "r²SCAN-D4": 1.85, "B2GP-PLYP-D3(BJ)": 2.08, "CCSD(T)": 2.18}, "agreement": "They agree on its sign, and span 0.42 eV (19% of ωB97M-V's).", "of_which_eV": {"spin–orbit": 0.0}}, "the_extra_electron's_orbital_in_the_relaxed_anion_in_ωB97M-V": {"percent_on": {"Mo 4d": 69, "O 2p": 25, "beyond the free atoms' filled and partly filled shells": 4}, "rms_radius_Å": 1.4, "without_that_electron_it_is_a": "triplet"}, "notes": ["At the neutral's structure, Mo(OH)4⁻ isn't bound in these calculations, so no vertical affinity is given."]}, "breaking": {"a_threshold_is": "The least energy that an electron has to bring, for two parts at rest in their lowest forms. An ion can appear later than that, since no barrier or rate of breaking is calculated, and attachment happens only at the molecule's resonances, which aren't calculated either. A negative threshold means that the step gives out energy. To break a bond into neutrals or an ion pair, an electron usually has to excite the molecule first, which can take several eV more than the energy given. Only the breaks that are listed were calculated, and another, such as one within a ligand or the loss of H2 or HX, may need less.", "breaks": [{"parts": [{"species": "Mo(OH)3", "name": "trihydroxomolybdenum", "spins": {"Mo(OH)3": "quartet", "Mo(OH)3⁺": "triplet", "Mo(OH)3⁻": "triplet"}, "in_ωB97M-V_eV": {"adiabatic ionisation energy": 7.51, "adiabatic electron affinity": 0.73}}, {"species": "OH", "name": "hydroxyl radical", "spins": {"OH": "doublet", "OH⁺": "triplet", "OH⁻": "singlet"}, "in_ωB97M-V_eV": {"adiabatic ionisation energy": 12.98, "adiabatic electron affinity": 1.7}}], "thresholds": [{"bond dissociation energy at 0 K": "Mo(OH)4 → Mo(OH)3 + OH", "eV": {"ωB97M-V": 3.58, "PBE0-D3(BJ)": 3.51, "r²SCAN-D4": 3.67, "B2GP-PLYP-D3(BJ)": 3.62, "CCSD(T)": 3.58}, "agreement": "They agree on its sign, and span 0.16 eV (4% of ωB97M-V's).", "of_which_eV": {"zero-point": -0.14, "spin–orbit": 0.0}}, {"dissociative ionisation": "e⁻ + Mo(OH)4 → Mo(OH)3⁺ + OH + 2 e⁻", "eV": {"ωB97M-V": 11.09, "PBE0-D3(BJ)": 11.02, "r²SCAN-D4": 11.04, "B2GP-PLYP-D3(BJ)": 11.04, "CCSD(T)": 11.11}, "agreement": "They agree on its sign, and span 0.09 eV (1% of ωB97M-V's).", "of_which_eV": {"zero-point": -0.16, "spin–orbit": 0.0}, "dissociation_energy_of_Mo(OH)4⁺_into_these_in_ωB97M-V_eV": 3.97}, {"dissociative ionisation": "e⁻ + Mo(OH)4 → Mo(OH)3 + OH⁺ + 2 e⁻", "eV": {"ωB97M-V": 16.56, "PBE0-D3(BJ)": 16.47, "r²SCAN-D4": 16.66, "B2GP-PLYP-D3(BJ)": 16.55, "CCSD(T)": 16.5}, "agreement": "They agree on its sign, and span 0.19 eV (1% of ωB97M-V's).", "of_which_eV": {"zero-point": -0.18, "spin–orbit": 0.0}, "dissociation_energy_of_Mo(OH)4⁺_into_these_in_ωB97M-V_eV": 9.43}, {"dissociative attachment": "e⁻ + Mo(OH)4 → Mo(OH)3⁻ + OH", "eV": {"ωB97M-V": 2.85, "PBE0-D3(BJ)": 2.86, "r²SCAN-D4": 2.95, "B2GP-PLYP-D3(BJ)": 2.94, "CCSD(T)": 2.73}, "agreement": "They agree on its sign, and span 0.22 eV (8% of ωB97M-V's).", "of_which_eV": {"zero-point": -0.16, "spin–orbit": 0.0}, "dissociation_energy_of_Mo(OH)4⁻_into_these_in_ωB97M-V_eV": 3.7}, {"dissociative attachment": "e⁻ + Mo(OH)4 → Mo(OH)3 + OH⁻", "eV": {"ωB97M-V": 1.87, "PBE0-D3(BJ)": 1.94, "r²SCAN-D4": 2.06, "B2GP-PLYP-D3(BJ)": 1.88, "CCSD(T)": 1.8}, "agreement": "They agree on its sign, and span 0.26 eV (14% of ωB97M-V's).", "of_which_eV": {"zero-point": -0.14, "spin–orbit": 0.0}, "dissociation_energy_of_Mo(OH)4⁻_into_these_in_ωB97M-V_eV": 2.73}, {"ion pair": "e⁻ + Mo(OH)4 → Mo(OH)3⁺ + OH⁻ + e⁻", "eV": {"ωB97M-V": 9.39, "PBE0-D3(BJ)": 9.44, "r²SCAN-D4": 9.43, "B2GP-PLYP-D3(BJ)": 9.3, "CCSD(T)": 9.33}, "agreement": "They agree on its sign, and span 0.14 eV (1% of ωB97M-V's).", "of_which_eV": {"zero-point": -0.16, "spin–orbit": 0.0}}]}], "notes": ["In ωB97M-V the lowest dissociative ionisation here is e⁻ + Mo(OH)4 → Mo(OH)3⁺ + OH + 2 e⁻, at 11.09 eV. It's the lowest in the other methods too.", "In ωB97M-V the lowest dissociative attachment here is e⁻ + Mo(OH)4 → Mo(OH)3 + OH⁻, at 1.87 eV. It's the lowest in the other methods too."]}, "structures": [{"species": "Mo(OH)4", "spin": "triplet", "⟨S²⟩_in_ωB97M-V": 2.01, "spins_relaxed": ["singlet", "triplet"], "electronic_energies_of_other_low_spins_over_this_one_eV": {"singlet": {"ωB97M-V": 0.23, "PBE0-D3(BJ)": 0.31, "r²SCAN-D4": 0.34, "B2GP-PLYP-D3(BJ)": 0.32, "note": "This is a mixture of spins (⟨S²⟩ is 0.49 in ωB97M-V), so the pure singlet's gap may differ much."}}, "in_ωB97X-D3(BJ)": {"parts": [{"part": "Mo", "count": 1, "Hirshfeld_charge_e": 0.87, "Hirshfeld_spin": 1.65}, {"part": "OH", "count": 3, "distances_Å": {"Mo–O": 1.885}, "Hirshfeld_charge_e": -0.2, "Hirshfeld_spin": 0.07}, {"part": "OH", "count": 1, "distances_Å": {"Mo–O": 1.936}, "Hirshfeld_charge_e": -0.25, "Hirshfeld_spin": 0.15}], "angles_degrees": {"O–Mo–O": [93, 101, 102, 115, 119]}, "zero_point_energy_eV": 1.45, "atoms_Å": "Mo 0.000 0.000 0.000; O -1.521 -0.602 0.936; H -1.972 0.032 1.506; O -0.147 0.378 -1.844; H -0.270 1.280 -2.157; O -0.116 1.775 0.764; H 0.556 2.413 0.509; O 1.709 -0.552 0.580; H 2.248 0.006 1.149"}}, {"species": "Mo(OH)4⁺", "spin": "doublet", "⟨S²⟩_in_ωB97M-V": 0.75, "spins_relaxed": ["doublet", "quartet"], "starts_relaxed": {"by the learned potential": 38, "by DFT": 3}, "in_ωB97X-D3(BJ)": {"parts": [{"part": "Mo", "count": 1, "Hirshfeld_charge_e": 1.14, "Hirshfeld_spin": 0.78}, {"part": "OH", "count": 2, "distances_Å": {"Mo–O": 1.807}, "Hirshfeld_charge_e": -0.02, "Hirshfeld_spin": 0.03}, {"part": "OH", "count": 2, "distances_Å": {"Mo–O": 1.819}, "Hirshfeld_charge_e": -0.04, "Hirshfeld_spin": 0.07}], "angles_degrees": {"O–Mo–O": [102, 110, 111, 113]}, "zero_point_energy_eV": 1.473, "atoms_Å": "Mo 0.000 0.000 0.000; O -0.480 0.857 1.517; H -0.913 1.714 1.652; O -1.428 -0.178 -1.113; H -1.511 0.211 -1.999; O 1.128 1.046 -0.985; H 2.007 1.362 -0.726; O 0.760 -1.608 0.319; H 1.099 -2.282 -0.290"}}, {"species": "Mo(OH)4⁻", "spin": "quartet", "⟨S²⟩_in_ωB97M-V": 3.76, "spins_relaxed": ["doublet", "quartet"], "electronic_energies_of_other_low_spins_over_this_one_eV": {"doublet": {"ωB97M-V": 0.09, "PBE0-D3(BJ)": 0.24, "r²SCAN-D4": 0.2, "B2GP-PLYP-D3(BJ)": 0.15}}, "starts_relaxed": {"by the learned potential": 68, "by DFT": 6}, "in_ωB97X-D3(BJ)": {"parts": [{"part": "Mo", "count": 1, "Hirshfeld_charge_e": 0.51, "Hirshfeld_spin": 2.62}, {"part": "OH", "count": 2, "distances_Å": {"Mo–O": 1.951}, "Hirshfeld_charge_e": -0.33, "Hirshfeld_spin": 0.07}, {"part": "OH", "count": 2, "distances_Å": {"Mo–O": 2.068}, "Hirshfeld_charge_e": -0.42, "Hirshfeld_spin": 0.12}], "angles_degrees": {"O–Mo–O": [86, 97, 139, 171]}, "zero_point_energy_eV": 1.423, "atoms_Å": "Mo 0.000 0.000 0.000; O -0.094 0.820 1.767; H 0.818 0.988 2.038; O -2.035 -0.205 -0.306; H -2.564 0.264 0.343; O 0.152 -1.771 -0.803; H -0.749 -2.098 -0.913; O 2.022 0.430 0.076; H 2.559 -0.197 -0.412"}}], "notes_on_the_results": {"doubts": ["The doublet of Mo(OH)4⁻ lies too close to its quartet to be sure of its spin.", "The singlet of Mo(OH)3⁺ lies too close to its triplet to be sure of its spin.", "In the reference determinant of CCSD(T), Mo(OH)3⁻ is a mixture of spins (⟨S²⟩ is 2.20, against 2.00 for a pure triplet), which makes CCSD(T) and B2GP-PLYP-D3(BJ) less sure."]}, "run_times": ["ωB97X-D3(BJ) relaxations of a neutral species, with its vibrations, and its single points in four functionals and with spin–orbit coupling, and its ions at that structure, its Hartree–Fock orbitals and its dipole in small fields, in PySCF, 3 runs (2 to 9 atoms): 21 to 1,797 s each on 4 vCPUs (AMD EPYC).", "CCSD(T) in a quadruple-zeta basis, in PySCF, 11 runs (7 to 9 atoms): 243 to 2,304 s each on 16 vCPUs (AMD EPYC, Intel Xeon).", "search over the ions' shapes, conformers and spins, with the learned potential OrbMol-v2, 2 runs (7 to 9 atoms): 66 to 89 s each on 4 vCPUs (AMD EPYC, Intel Xeon).", "ωB97X-D3(BJ) relaxations of a cation, with its vibrations, and its single points in four functionals and with spin–orbit coupling, in PySCF, 3 runs (2 to 9 atoms): 16 to 909 s each on 4 vCPUs (AMD EPYC).", "ωB97X-D3(BJ) relaxations of an anion, with its vibrations, and its single points in four functionals and with spin–orbit coupling, in PySCF, 3 runs (2 to 9 atoms): 16 to 1,711 s each on 4 vCPUs (AMD EPYC, Intel Xeon).", "CCSD(T) in a quadruple-zeta basis, in PySCF, 3 runs (2 atoms): 8 s each on 4 vCPUs (AMD EPYC)."]}